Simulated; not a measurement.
{"formula": "SrCaZnSbAs", "space_group": "Cmc2_1", "property": "Bader charges", "method": {"name": "r²SCAN+rVV10, with Bader's analysis of the density", "program": "our DFT code", "known_error": "In our tests on over 100 crystals, our DFT code's and VASP's mean charges of an element differed by 0.01 e in the median, and by about 0.3 e at most, in perchlorates, where our DFT code's match a calculation with all the electrons."}, "notes": ["A Bader charge is not an oxidation state: in a salt it's usually smaller, and in an alloy it also counts how the atoms share the space.", "Our own script averages the atoms' charges, and gives any maximum of the density on a bond between two like atoms of a non-metal or metalloid to those atoms.", "The values leave out spin–orbit coupling.", "The remaining notes are on the crystal's structure and ground state.", "Without spin–orbit coupling, a narrow gap in r²SCAN+rVV10 of a compound of Sb, Te, Hg or Tl can be too wide as well as too narrow.", "With spin–orbit coupling a gap in r²SCAN+rVV10 is usually too narrow, so it needn't be nearer the real one than the gap without."], "values": {"mean_charges_e": {"Sr": 1.43, "Ca": 1.38, "Zn": 0.24, "Sb": -1.44, "As": -1.61}, "mean_basin_volumes_Å3": {"Sr": 21.1, "Ca": 13.8, "Zn": 17.5, "Sb": 46.3, "As": 35.3}}, "structure": {"cell": {"a": 4.406, "b": 17.424, "c": 6.981}, "sites": [["Sr", "4a", 0, 0.1928, 0], ["Ca", "4a", 0, 0.0167, 0.2731], ["Zn", "4a", 0, 0.4113, 0.1219], ["Sb", "4a", 0, 0.165, 0.516], ["As", "4a", 0, 0.4427, 0.4902]], "relaxed_in": "r²SCAN+rVV10", "starting_structure": "a calculated one from the Open Quantum Materials Database"}, "ground_state": {"method": "r²SCAN+rVV10", "program": "our DFT code", "energy_above_hull_meV_per_atom": 0, "magnetic_order": "none"}, "run_times": {"this_property": ["Our DFT code, r²SCAN+rVV10 single point with Bader charges (10 atoms, 162 k-points): 40 s on 4 vCPUs (AMD EPYC)."]}}